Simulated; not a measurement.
{"formula": "Pd9Si2Sb", "space_group": "P4/mmm", "property": "Mössbauer parameters", "of": {"nucleus": "121Sb"}, "method": {"name": "r²SCAN", "program": "dft", "known_error": "In our tests its isomer shifts missed 16 measured ones by 0.5 mm/s on average, and its quadrupole couplings missed 83 measured ones of various elements, three of them Sb's, by 10% in the median."}, "notes": ["The parameters are for atoms at rest. Velocities are for the γ ray of 37.13 keV. The coupling is eQVzz, for the ground level's tabulated quadrupole moment Q of −543 mb (Stone, IAEA, INDC(NDS)-0833, 2021).", "The isomer shift is against InSb, from the density at the nucleus by a straight line that is fitted to the measured shifts of 16 sites. In our tests that line put InSb itself at +0.47 mm/s, and not at zero. How well it ranks similar crystals hasn't been tested.", "Spin–orbit coupling is left out, which can move the gradients at and beside Sb. In our tests it moved some heavy elements' by next to nothing, and Bi's in Bi₂Se₃ by over half."], "values": {"sites": {"Sb": {"isomer_shift_mm_per_s": 0.38, "quadrupole_coupling_mm_per_s": -2.14, "Vzz_1e21_V_per_m2": 4.89, "asymmetry": 0, "Vzz_axis": "along c"}}}, "structure": {"cell": {"a": 3.912, "c": 11.652}, "sites": [["Pd", "1a", 0, 0, 0], ["Pd", "2e", 0, 0.5, 0.5], ["Pd", "2g", 0, 0, 0.3384], ["Pd", "4i", 0, 0.5, 0.1785], ["Si", "2h", 0.5, 0.5, 0.3404], ["Sb", "1c", 0.5, 0.5, 0]], "relaxed_in": "r²SCAN", "starting_structure": "a guess, made by putting other elements into a known structure and scaling its cell"}, "ground_state": {"method": "r²SCAN", "program": "dft", "energy_above_hull_meV_per_atom": 176, "magnetic_order": "none"}, "notes_on_the_results": {"notes": ["By Löwdin's projections, Sb's valence shell holds 1.62 s and 3.10 p electrons, of which the p orbital along the axis of Vzz holds 1.01 electrons, and the two across it 1.05 each on average. These counts move charge from anions to cations, so they compare only between sites with like neighbours, and to about 0.03 electron. In our tests an imbalance of under 0.2 electron followed the gradient poorly. In a few test crystals an s electron was worth about −19 mm/s of shift, and a p electron +1."]}, "run_times": {"this_property": ["r²SCAN single point with electric field gradients (12 atoms, 1,024 k-points): 15 s on 16 vCPUs (AMD EPYC).", "r²SCAN single point with electric field gradients (12 atoms, 486 k-points): 24 s on 4 vCPUs (AMD EPYC).", "r²SCAN single point (12 atoms, 486 k-points): 36 s on 4 vCPUs (AMD EPYC).", "Together these used 8.0 vCPU-minutes."]}}